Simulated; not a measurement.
{"film": "TiSi", "face": "TiSi(210)", "precursor": "Ti(C6H6)2", "co_reactants": ["SiH3Cl"], "abbreviations": {"C6H6": "benzene, C6H6"}, "about": "A calculated cycle of thermal atomic layer deposition (ALD), in growth on one face of the film itself, so it says nothing of nucleation on another material. Its values are calculated, and use a measurement only where they say so. The precursor and the process may never have been tried, and volatility wasn't calculated. * marks an adsorbed species, (g) a gas and (s) a solid. Formulas show which atoms are joined, and no multiple bonds.", "caveat": "In rev-vdW-DF2's tests of this slab with Cl, CO and an adatom, a finer k-mesh than the energies' moved an energy of adsorption by up to 0.005 eV (0.3%), a wider cell (where the site was the same) by 0.006 eV (0.4%), and more held layers by 0.03 eV (1.6%), where the percentages are of those energies' mean size.", "series": ["Thermal ALD on TiSi(210) with SiH3Cl, in which the metal's precursor changes", "Thermal ALD on TiSi(210) from Ti(C6H6)2, in which the co-reactant changes", "Thermal ALD from Ti(C6H6)2 and SiH3Cl, in which the film or its face changes"], "conditions": "Ti(C6H6)2 at 10 Pa for 2 s, then SiH3Cl at 100 Pa for 10 s, each followed by 5 s in vacuum.", "method": {"slab": "The slab was cut from the crystal at rev-vdW-DF2's lattice (a = 6.520, b = 3.632, c = 4.994 Å), and is 8.2 Å thick, with its lowest 56% of atoms held and Si outermost. In rev-vdW-DF2 it had the lowest surface energy of 38 endings of 9 low-index faces that aren't polar, each in its smallest cell, at chemical potentials midway between those of the film's equilibria with its two neighbouring solids.", "dft": "Plane-wave PAW DFT in our DFT code. Each adsorbed fragment and each step was calculated alone on a slab about 11 to 14 Å wide. Learned potentials proposed poses and paths, and rev-vdW-DF2 gave the structures and the adsorbates' harmonic vibrations. r²SCAN+rVV10, optB88-vdW and RPBE are single points on those. optB88-vdW is close kin to rev-vdW-DF2, so their agreement shows little. RPBE has no dispersion, and can leave a molecule unbound on those structures, which acts as a false barrier to its landing, so its kinetics means little for bulky precursors.", "network": "The steps were listed by rule: the loss of each ligand, the scissions of small fragments, chosen transfers of H and of ligands, and the ways to volatile products. A step outside that list may be faster. A metal complex or silane that any of our cycles doses is taken only in the pose in which it lands, even where a step makes it on the face. Some have a form that is lower by 0.2 to about 2 eV, so such a step can be far too slow. A larger ligand breaks down only by the one or two routes that a rough search with the learned potential PET-MAD found easiest, and takes H in one order. That choice matters: for one Ru precursor, adding other cycles' carbon fragments cut the growth 7 to 600 times, and the precursor's own deposition thousands of times.", "rates": "Harmonic transition-state theory, on the adsorbates' own modes less a saddle's lowest, with those under 50 cm⁻¹ raised to that, and ideal gases with their full entropy. There's no tunnelling, and equivalent paths count once. Diffusion and a molecule's landing in its adsorbed state are assumed to have no barrier. An atom joins or leaves a solid, with no barrier, as a bare adatom. On a flat face a lone one usually lies well above the solid, so the last ligand may leave more easily at a real step or island. A metal atom can also do so with one of the face's O, as at a kink, and in a further run with one halogen. Either can give etching, which may or may not be real. Where DFT's layers of a compound film's own elements, or of Al or Zn, gather into islands, atoms also pass straight between those and the solids, which can speed etching as well as growth, though a step's values are a lone adatom's. Other atoms first have to leave theirs.", "simulation": "Our own mean-field rate equations, with 15 sites a nm² and nothing fitted to measurements, ran from the clean face for up to 100 cycles. Residues can go on building up for thousands, so even a growth that isn't marked as still changing may later fall, or stop. By-products never return, one with a metal, Si or B but no C or H leaves no faster than its vapour pressure in that functional allows (where it isn't also a reactant, and the calculated solids and 100 Pa of O2 can make it up; RPBE's is often many powers of ten above the others', and can give false etching), and the face keeps its structure. In a cycle, residues stay on top and block the face, and a solid that their chemical potentials favour is only noted. The precursor was also run by itself, on the steps that all its cycles on this face share, and once more with its metal's carbides, nitrides, oxides and phosphides free to grow and one atomic layer of the film within reach. Any carbon of its own can also become graphite, with no barrier, in a third such run, and in no other. In those three its own O, and its N except on a nitride, are crowded as its other fragments are. No other solid has a surface of its own, so the model can miss the growth of an oxide that ends a real window. The cycles ended sooner only where they repeated exactly, or were very slow to integrate. Any others are marked as still changing if their deposit varied by over 5% plus 0.005 atoms a nm² in the last 30, unless they swing. A swing's mean can depend on the time steps. The metal and each calculated compound of the film's two elements can grow, with no barrier to nucleation or to mixing, though a bare metal atom reaches a compound only through its pure solid, and one atomic layer of the earlier film can react in each cycle, or in the whole of a reactant's run by itself. Many windows rest on that depth. Si or B that nothing takes up stays adsorbed, so its dose limits itself by assumption. Bare foreign adatoms that are under 1e-20 a site name no solid, unless the face also holds islands of them, or bare carbon chains.", "crowding": "A fragment's binding weakens as in DFT's layers of it, or of one with the same two or more atoms other than H, and steeply beyond the densest, which a small cell can make too sharp for a large ligand. Any other, and NH3, is raised by the layer's spreading pressure times its van der Waals footprint, and if it's volatile by at most its binding. Any attraction in DFT's layers is left out, unless single atoms gather into islands. A gas with a calculated vapour pressure counts as volatile above 1e-4 Pa, a sharp switch that can itself start or stop the growth. Only this cycle's own layers lend their curves, so another cycle on this face may crowd the same fragment differently. A molecule that may lie on top of the layer takes almost no room, so one that evaporates slowly can pile up past a layer. A metal complex's saddle is raised as its reactants are, and any other by the mean of its two sides. There are no hydrogen bonds between unlike species, so NH3 and H2O are hindered too much. In 5678 of our rev-vdW-DF2 calculations of a fragment or a saddle in a layer of another, made after this rule was chosen, the mean rise was 0.52 eV, and 0.80 eV by this rule, whose mean error was 0.50 eV (77% of the rises' mean size). 40% of those layers were of O, CO, Cl or F, and 75% on pure metals. A full layer can jam, since a step's products need their whole size in it, which can give a false lack of growth. Growth can be very sensitive to those sizes: making one residue 7% smaller cut one cycle's a hundredfold, and giving fragments that differ only in H their own sizes, in place of one, moved some onsets by over 200 K, in several functionals alike. The model also assumes that H crowds only H, that bare metal atoms crowd only each other, that a co-reactant's own O, N, halogen, Si, B, Al or Zn species crowd only each other (but for O beside a halide or oxide precursor), and that all the rest crowd each other. In DFT's layers those groups do crowd each other. The assumption stands in for a real layer's defects and for reactions on top of it, so the groups' amounts can add up to more than a real face holds. One further run has a single group. Where a layer was calculated in two cells, and its lone fragment binds more strongly in the wider one than in the narrower, that gain is left out, as is any smaller repulsion."}, "checks_against_measurements": ["This model missed our pass mark against published processes (70% of each outcome right, and temperatures within 50 K, better than guessing their median and 75% in order). So did an earlier version, whose cases guided its changes. It ran at its own doses, on flat faces, and is fitted to no case, but wasn't built blind to any. Growth counted, self-limited or not, at any temperature that the paper tried, unless one foreign solid stayed favoured. The figures are rev-vdW-DF2's. Its new cases are too few for a pass. Of 6 processes that grew the metal, it grew it in 3, but all of those are just old cases with one more dose. In 6 that grew an oxide or a nitride, it grew no metal, but nothing else either. For 7 precursors, its temperatures of decomposition were a mean 219 K from the published ones (42% of the absolute temperature; +162 K with its sign), or 120 K (23%; +40 K) if their carbon can become graphite, against 85 K for guessing their median. Many of the published ones are only upper bounds, and one is disputed. On the old cases, which are no test of the changes, it grew the metal in 19 of the 24 that did (RPBE in 4, and rev-vdW-DF2 in 2 if every adsorbate crowds every other), and wrongly in 3 of the 11 that didn't. It was off by 78 K (16%; +58 K) in 18 lowest reported temperatures of growth, against 47 K for guessing, and by 267 K (50%; +255 K) in 8 of decomposition, or 126 K (24%; +37 K) with graphite, against 86 K. Temperatures outside 50 to 650 °C count as those ends, and without graphite 9 of the 15 precursors didn't decompose below 650 °C. Most of the processes that grew the metal burn the ligands of Ru, Rh or Ir, and none confirms the model's growth from a chloride, or of a silicide or an aluminide.", "The model also missed our pass mark on published processes for Co, Cu, Ni, Pt, W and four nitrides, with no silicide or aluminide among them. They were listed beforehand, but the model was then changed after runs on closely related cycles, and a few weren't calculated. In rev-vdW-DF2 it grew the metal in 13 of 15 that did (7 if every adsorbate crowds every other, and 4 in RPBE), though two of those were only a Cu precursor's own decomposition. The count stayed at 13 until more of nitrogen's steps were added, which made it 14, but that came after these results had been seen, so the gain is no test. It grew the metal in just 2 of 12 more that had been set aside as poorer tests. It grew a conducting nitride in 2 of 10 that did, and only from 450 °C. Of 28 that gave an oxide, another nitride or nothing, it wrongly grew the conductor in 11 (4 with that crowding), and nothing in 14. With O₂ or O₃ as the only co-reactant, all 12 processes of Co, Cu, Ni and W really gave oxides, but it gave the metal in 7. It was off by a mean 122 K (23% of the absolute temperature; +89 K with its sign) in 11 lowest reported temperatures of growth, most of all on the nitrides, against 79 K for guessing their median. In 11 temperatures of decomposition, many only bounds and none on Cu or Ni, it was off by 264 K (51%; +264 K), or 135 K (26%; +84 K) with graphite, against 66 K. Those figures count as 650 °C the 2 that didn't grow below that, and the 7 that didn't decompose (1 with graphite).", "Against the tabulated enthalpies of 26 whole reactions of 12 precursors (halides, carbonyls and RuO₄), for each molecule of precursor, the mean absolute error was 1.57 eV (47% of the mean size) in rev-vdW-DF2, 1.59 (47%) in r²SCAN+rVV10, 1.94 (57%) in optB88-vdW and 1.76 (52%) in RPBE. Every one was too far uphill in every method, so the methods' spread doesn't show this error. VASP repeated three of them in all but RPBE, and was a further 0.05 to 0.36 eV uphill (2% to 13% of the error). In rev-vdW-DF2, 93 differences between them of over 0.3 eV (5.1 on average) were 15% off, and 95% had the right sign. So rev-vdW-DF2 missed our pass mark (0.5 eV and 15%). For 3 that burn two precursors' ligands, the mean absolute error was 5.53 eV (8.9% of the mean size) in rev-vdW-DF2, 4.46 (7.1%) in r²SCAN+rVV10, 5.67 (9.1%) in optB88-vdW and 4.88 (7.8%) in RPBE. So rev-vdW-DF2 missed our pass mark (the same).", "Against 15 barriers of small molecules on Ru, Rh, Ir and NiAl, derived from measurements (three are those of functionals that match molecular beams, one of them RPBE), the mean absolute error was 0.41 eV (46% of the mean size) in rev-vdW-DF2, 0.50 (55%) in r²SCAN+rVV10, 0.35 (39%) in optB88-vdW and 0.16 (18%) in RPBE. On average rev-vdW-DF2 put the 7 from the gas 0.56 eV (77%) too low, the 5 splittings on the surface 0.29 eV (31%) too low and the 3 recombinations 0.28 eV (22%) too high. In rev-vdW-DF2, 29 differences between them of over 0.2 eV (0.87 on average) were 58% off, and 86% had the right sign. So rev-vdW-DF2 missed our pass mark (0.2 eV and 25%, with differences under 50% off and 85% right in sign). RPBE met it. Trends between faces are barely tested. No measured case had a halogen, a precursor or a large ligand, or was on Mo or a silicide.", "Against 9 binding energies of H, O and small molecules on Ru, Rh and Ir, derived from measurements, the mean absolute error was 0.33 eV (29% of the mean size) in rev-vdW-DF2, 0.49 (43%) in r²SCAN+rVV10, 0.33 (29%) in optB88-vdW and 0.29 (25%) in RPBE. In rev-vdW-DF2, all of them were too strong. RPBE's error is mostly that of NH₃ and two alkanes, which it binds too weakly or not at all. In rev-vdW-DF2, 7 differences between them of over 0.2 eV (0.61 on average) were 25% off, and 100% had the right sign. So rev-vdW-DF2 missed our pass mark (0.2 eV and 25%, with differences under 50% off and 85% right in sign). Trends between faces are barely tested. No measured case had a halogen, a precursor or a large ligand, or was on Mo or a compound."], "this_network": {"fragments": 75, "steps": {"with a saddle": 89, "with no saddle on their lowest proposed path": 1, "with an estimated top": 2, "dropped, since a fragment of theirs falls apart by itself": 1}, "layers": 13}, "how_steps_are_given": "Each functional's list is the reaction energy and the barrier (electronic, in eV), and log10 of the rate constant per second at 200, 300 and 400 °C. All are for the bare face, and count from reactants that lie apart, so crowding changes them. A rate is the constant times each reactant's coverage, and a landing's is for one site at its dose's pressure. The bonds and the prefactor are rev-vdW-DF2's, and the prefactor goes with the electronic barrier at 300 °C. The lists of fastest steps rank only scissions, chosen transfers and desorption, and not additions or most other reverse steps, which may be faster.", "cycle": {"simulation": "rev-vdW-DF2's at 400 °C", "outcome": "no growth of TiSi, with solid SiC favoured", "route": "A closed route for one unit of film, which doesn't run at any useful rate. It's pieced together from the commonest steps in any of that simulation's cycles, with a preference for taking up a co-reactant and for ordinary by-products.", "net": {"reaction": "Ti(C6H6)2(g) + 3/2 SiH3Cl(g) → TiSi(s) + 2 C6H6(g) + 1/2 SiHCl3(g) + 2 H2(g)", "electronic energy, and free energy at 200, 300 and 400 °C with each gas at 1 bar, in eV": {"rev-vdW-DF2": [-1.72, -2.8, -3.01, -3.23], "r²SCAN+rVV10": [-1.69, -2.77, -2.99, -3.2], "optB88-vdW": [-1.62, -2.7, -2.91, -3.13], "RPBE": [-1.98, -3.07, -3.28, -3.5]}, "agreement": "The functionals agree on the sign at 300 °C, where they differ by up to 0.37 eV, or 12% of its mean size.", "by_other_methods": {"about": "Enthalpy at 298 K, partly from measurement. The gases and the solid's free atoms are in each method, in Gaussians, with rev-vdW-DF2's vibrations. The atoms condense by their elements' measured enthalpies of sublimation (CRC Handbook, 2000), and a compound forms from its elements in rev-vdW-DF2. It has no spin–orbit coupling, whose lowering of a heavy atom would put deposition further downhill. No rate or simulation uses it. Against the tabulated enthalpies of 12 reductions of gaseous halides and oxides by H₂, the mean absolute error was 0.46 eV (20% of the mean size) in ωB97M-V, 0.55 (23%) in ωB97M(2) and 0.35 (15%) in CCSD(T). So ωB97M-V missed our pass mark (0.5 eV and 15%). On the 26 reactions by which the slabs' methods were checked, the mean absolute error was 0.72 eV (21% of the mean size) in ωB97M-V, 0.85 (25%) in ωB97M(2) and 0.32 (9.4%) in CCSD(T). On the 3 that burn ligands, the mean absolute error was 1.68 eV (2.7% of the mean size) in ωB97M-V, 1.68 (2.7%) in ωB97M(2) and 0.32 (2.1%) in CCSD(T) (on the 1 that gave a value). No scored case had Rh or Ir.", "enthalpy_at_25_°C_eV": {"CCSD(T)": -1.71, "ωB97M-V": -2.61, "ωB97M(2)": -1.84}}}, "doses": [{"dose": "Ti(C6H6)2", "sum": "Ti(C6H6)2(g) → Ti(cyclo[CCHCHCHCHCH])* + CCHCHCHCC* + 2 H2(g)", "steps": [{"step": "Ti(C6H6)2(g) → Ti(C6H6)2*", "rev-vdW-DF2": [-1.03, 0.0, 3.8, 3.7, 3.7], "r²SCAN+rVV10": [-1.09, 0.0, 3.8, 3.7, 3.7], "optB88-vdW": [-1.11, 0.0, 3.8, 3.7, 3.7], "RPBE": [0.09, 0.09, -1.6, -1.2, -0.8]}, {"step": "Ti(C6H6)2* → Ti(cyclo[CCHCHCHCHCH])(C6H6)* + H*", "rev-vdW-DF2": [-0.67, 0.26, 10.1, 10.3, 10.4], "r²SCAN+rVV10": [-0.58, 0.38, 8.8, 9.3, 9.6], "optB88-vdW": [-0.49, 0.39, 8.6, 9.1, 9.4], "RPBE": [0.49, 1.09, 1.2, 3.0, 4.2], "bonds_at_the_saddle": "C–H 1.46 Å", "log10_prefactor": 12.6}, {"step": "Ti(cyclo[CCHCHCHCHCH])(C6H6)* → Ti(C6H6)* + cyclo[CCHCHCHCHCH]*", "rev-vdW-DF2": [0.04, 0.35, 8.5, 9.2, 9.6], "r²SCAN+rVV10": [-0.05, 0.35, 8.5, 9.1, 9.6], "optB88-vdW": [-0.07, 0.32, 8.7, 9.4, 9.8], "RPBE": [-0.43, 0.31, 8.8, 9.5, 9.9], "bonds_at_the_saddle": "Ti–C 3.23 Å", "log10_prefactor": 12.2}, {"step": "Ti(C6H6)* → Ti(cyclo[CCHCHCHCHCH])* + H*", "rev-vdW-DF2": [-0.08, 1.06, 2.8, 4.5, 5.7], "r²SCAN+rVV10": [-0.05, 1.14, 1.9, 3.8, 5.2], "optB88-vdW": [0.06, 1.11, 2.3, 4.1, 5.4], "RPBE": [0.33, 1.15, 1.8, 3.7, 5.1], "bonds_at_the_saddle": "C–H 1.71 Å", "log10_prefactor": 13.8}, {"step": "cyclo[CCHCHCHCHCH]* → cyclo[CCCHCHCHCH]* + H*", "rev-vdW-DF2": [0.36, 0.97, 4.4, 6.0, 7.1], "r²SCAN+rVV10": [0.41, 1.06, 3.4, 5.1, 6.4], "optB88-vdW": [0.44, 1.01, 4.0, 5.6, 6.7], "RPBE": [0.45, 0.95, 4.6, 6.1, 7.2], "bonds_at_the_saddle": "C–H 1.68 Å", "log10_prefactor": 14.4}, {"step": "cyclo[CCCHCHCHCH]* → CCHCHCHCHC*", "rev-vdW-DF2": [-0.08, 1.04, 2.7, 4.5, 5.8], "r²SCAN+rVV10": [-0.1, 1.18, 1.2, 3.3, 4.8], "optB88-vdW": [-0.04, 1.09, 2.2, 4.1, 5.4], "RPBE": [0.34, 1.28, 0.1, 2.4, 4.0], "bonds_at_the_saddle": "C–C 1.90 Å", "log10_prefactor": 13.6}, {"step": "CCHCHCHCHC* → CCHCHCHCC* + H*", "rev-vdW-DF2": [0.48, 1.33, 0.8, 3.0, 4.6], "r²SCAN+rVV10": [0.55, 1.43, -0.2, 2.2, 3.9], "optB88-vdW": [0.51, 1.41, 0.0, 2.3, 4.0], "RPBE": [0.61, 1.41, 0.0, 2.3, 4.0], "bonds_at_the_saddle": "C–H 1.63 Å", "log10_prefactor": 14.7}, {"step": "2 H* → H2*", "times": "2", "rev-vdW-DF2": [0.11, 0.74, 6.3, 7.6, 8.5], "r²SCAN+rVV10": [0.14, 0.79, 5.8, 7.2, 8.2], "optB88-vdW": [0.07, 0.74, 6.3, 7.6, 8.6], "RPBE": [-0.01, 0.69, 6.8, 8.0, 8.9], "bonds_at_the_saddle": "H–H 1.36 Å", "log10_prefactor": 14.1}, {"step": "H2* → H2(g)", "times": "2", "rev-vdW-DF2": [0.38, 0.38, 11.3, 11.9, 12.2], "r²SCAN+rVV10": [0.42, 0.42, 10.9, 11.5, 12.0], "optB88-vdW": [0.36, 0.36, 11.6, 12.1, 12.4], "RPBE": [0.17, 0.17, 13.0, 13.1, 13.1], "log10_prefactor": 15.2}]}, {"dose": "SiH3Cl", "sum": "Ti(cyclo[CCHCHCHCHCH])* + CCHCHCHCC* + 3/2 SiH3Cl(g) → TiSi(s) + 2 C6H6(g) + 1/2 SiHCl3(g)", "steps": [{"step": "Ti(cyclo[CCHCHCHCHCH])* → Ti* + cyclo[CCHCHCHCHCH]*", "rev-vdW-DF2": [1.95, 2.17, -9.7, -5.6, -2.7], "r²SCAN+rVV10": [1.89, 2.15, -9.5, -5.4, -2.5], "optB88-vdW": [1.78, 1.98, -7.7, -4.0, -1.3], "RPBE": [1.75, 2.01, -8.0, -4.2, -1.5], "bonds_at_the_saddle": "Ti–C 3.07 Å", "log10_prefactor": 13.5}, {"step": "SiH3Cl(g) → SiH3Cl*", "times": "3/2", "rev-vdW-DF2": [-1.45, 0.0, 5.0, 5.0, 4.9], "r²SCAN+rVV10": [-1.47, 0.0, 5.0, 5.0, 4.9], "optB88-vdW": [-1.34, 0.0, 5.0, 5.0, 4.9], "RPBE": [-0.52, 0.0, 5.0, 5.0, 4.7]}, {"step": "SiH3Cl* → SiH2Cl* + H*", "times": "3/2", "rev-vdW-DF2": [0.0, 0.15, 12.5, 12.7, 12.8], "r²SCAN+rVV10": [0.03, 0.2, 12.0, 12.3, 12.5], "optB88-vdW": [-0.01, 0.16, 12.4, 12.6, 12.8], "RPBE": [0.03, 0.16, 12.4, 12.6, 12.8], "bonds_at_the_saddle": "Si–H 2.07 Å", "log10_prefactor": 14.0}, {"step": "SiH2Cl* → SiHCl* + H*", "times": "3/2", "rev-vdW-DF2": [0.09, 0.33, 10.3, 10.8, 11.2], "r²SCAN+rVV10": [0.1, 0.31, 10.4, 10.9, 11.3], "optB88-vdW": [0.12, 0.38, 9.7, 10.3, 10.8], "RPBE": [0.13, 0.32, 10.3, 10.8, 11.2], "bonds_at_the_saddle": "Si–H 2.03 Å", "log10_prefactor": 13.7}, {"step": "SiHCl* → SiH* + Cl*", "rev-vdW-DF2": [0.0, 0.05, 12.2, 12.3, 12.3], "r²SCAN+rVV10": [0.05, 0.15, 11.2, 11.4, 11.6], "optB88-vdW": [-0.03, 0.08, 12.0, 12.1, 12.2], "RPBE": [0.02, 0.18, 10.8, 11.2, 11.4], "bonds_at_the_saddle": "Si–Cl 2.88 Å", "log10_prefactor": 12.7}, {"step": "SiHCl* → SiCl* + H*", "times": "1/2", "rev-vdW-DF2": [0.17, 6.8, 8.0, 8.8], "r²SCAN+rVV10": [0.26, 0.71, 6.6, 7.8, 8.7], "optB88-vdW": [0.2, 0.74, 6.2, 7.5, 8.4], "RPBE": [0.29, 0.57, 8.0, 9.0, 9.7], "bonds_at_the_saddle": "Si–H 2.17 Å", "log10_prefactor": 14.0}, {"step": "SiCl* + Cl* → SiCl2*", "times": "1/2", "rev-vdW-DF2": [0.0, 0.14, 11.1, 11.4, 11.6], "r²SCAN+rVV10": [-0.02, 0.21, 10.4, 10.8, 11.1], "optB88-vdW": [0.06, 0.17, 10.8, 11.2, 11.4], "RPBE": [0.08, 0.26, 9.9, 10.4, 10.7], "bonds_at_the_saddle": "Cl–Si 2.88 Å", "log10_prefactor": 12.7}, {"step": "SiCl2* + Cl* → SiCl3*", "times": "1/2", "rev-vdW-DF2": [0.13, 0.25, 9.8, 10.2, 10.6], "r²SCAN+rVV10": [0.04, 0.21, 10.2, 10.6, 10.9], "optB88-vdW": [0.14, 0.24, 9.8, 10.3, 10.6], "RPBE": [0.04, 0.15, 10.8, 11.1, 11.3], "bonds_at_the_saddle": "Si–Cl 2.85 Å", "log10_prefactor": 12.4}, {"step": "SiH* → Si* + H*", "rev-vdW-DF2": [-0.08, 0.28, 10.8, 11.2, 11.5], "r²SCAN+rVV10": [-0.12, 0.32, 10.4, 10.9, 11.3], "optB88-vdW": [-0.01, 0.36, 9.9, 10.5, 10.9], "RPBE": [-0.06, 0.32, 10.3, 10.8, 11.2], "bonds_at_the_saddle": "Si–H 2.03 Å", "log10_prefactor": 13.7}, {"step": "CCHCHCHCC* + H* → CCHCHCHCHC*", "rev-vdW-DF2": [-0.48, 0.86, 4.6, 6.2, 7.2], "r²SCAN+rVV10": [-0.55, 0.88, 4.4, 6.0, 7.1], "optB88-vdW": [-0.51, 0.9, 4.1, 5.8, 6.9], "RPBE": [-0.61, 0.8, 5.2, 6.7, 7.7], "bonds_at_the_saddle": "C–H 1.63 Å", "log10_prefactor": 13.7}, {"step": "CCHCHCHCHC* → cyclo[CCCHCHCHCH]*", "rev-vdW-DF2": [0.08, 1.12, 2.1, 4.2, 5.6], "r²SCAN+rVV10": [0.1, 1.28, 0.4, 2.8, 4.4], "optB88-vdW": [0.04, 1.13, 2.0, 4.1, 5.6], "RPBE": [-0.34, 0.95, 4.0, 5.7, 6.9], "bonds_at_the_saddle": "C–C 1.90 Å", "log10_prefactor": 14.0}, {"step": "cyclo[CCCHCHCHCH]* + H* → cyclo[CCHCHCHCHCH]*", "rev-vdW-DF2": [-0.36, 0.6, 6.8, 8.0, 8.7], "r²SCAN+rVV10": [-0.41, 0.65, 6.3, 7.6, 8.4], "optB88-vdW": [-0.44, 0.57, 7.2, 8.3, 9.0], "RPBE": [-0.45, 0.5, 8.0, 8.9, 9.5], "bonds_at_the_saddle": "C–H 1.68 Å", "log10_prefactor": 13.3}, {"step": "cyclo[CCHCHCHCHCH]* + H* → C6H6*", "times": "2", "rev-vdW-DF2": [-0.13, 1.06, 3.0, 5.0, 6.4], "r²SCAN+rVV10": [-0.13, 1.11, 2.4, 4.5, 6.0], "optB88-vdW": [-0.23, 1.01, 3.5, 5.4, 6.7], "RPBE": [-0.58, 0.54, 8.5, 9.5, 10.2], "bonds_at_the_saddle": "C–H 1.72 Å", "log10_prefactor": 14.3}, {"step": "C6H6* → C6H6(g)", "times": "2", "rev-vdW-DF2": [0.65, 0.65, 9.1, 10.1, 10.8], "r²SCAN+rVV10": [0.69, 0.69, 8.6, 9.7, 10.4], "optB88-vdW": [0.73, 0.73, 8.2, 9.4, 10.1], "RPBE": [-0.22, 0.0, 13.0, 13.1, 13.1], "log10_prefactor": 15.7}, {"step": "SiCl3* + H* → SiHCl3*", "times": "1/2", "rev-vdW-DF2": [0.38, 0.4, 8.6, 9.3, 9.8], "r²SCAN+rVV10": [0.33, 0.36, 9.0, 9.7, 10.2], "optB88-vdW": [0.41, 0.43, 8.3, 9.1, 9.6], "RPBE": [0.35, 0.38, 8.8, 9.5, 10.0], "bonds_at_the_saddle": "Si–H 1.83 Å", "log10_prefactor": 12.8}, {"step": "SiHCl3* → SiHCl3(g)", "times": "1/2", "rev-vdW-DF2": [1.45, 1.45, 1.7, 4.3, 6.1], "r²SCAN+rVV10": [1.39, 1.39, 2.4, 4.8, 6.5], "optB88-vdW": [1.4, 1.4, 2.3, 4.8, 6.5], "RPBE": [0.21, 0.21, 13.0, 13.1, 13.1], "log10_prefactor": 17.1}, {"step": "Ti* → Ti(s)", "reaction_energy_eV": {"rev-vdW-DF2": -1.12, "r²SCAN+rVV10": -0.99, "optB88-vdW": -1.12, "RPBE": -1.08}}, {"step": "1/2 Ti(s) + Si* → 1/2 TiSi2(s)", "times": "2", "reaction_energy_eV": {"rev-vdW-DF2": -1.04, "r²SCAN+rVV10": -1.15, "optB88-vdW": -0.98, "RPBE": -1.05}}, {"step": "TiSi2(s) → TiSi(s) + Si*", "reaction_energy_eV": {"rev-vdW-DF2": 0.32, "r²SCAN+rVV10": 0.33, "optB88-vdW": 0.24, "RPBE": 0.34}}]}]}, "competing_reactions": {"fastest_steps_of_each_reactant_and_ligand": {"Ti(C6H6)2*": [{"step": "Ti(C6H6)2* → Ti(cyclo[CCHCHCHCHCH])(C6H6)* + H*", "values": "as above"}, {"step": "Ti(C6H6)2* → Ti(C6H6)2(g)", "rev-vdW-DF2": [1.03, 1.03, 6.4, 8.1, 9.3], "r²SCAN+rVV10": [1.09, 1.09, 5.7, 7.5, 8.8], "optB88-vdW": [1.11, 1.11, 5.5, 7.4, 8.7], "RPBE": [-0.09, 0.0, 13.0, 13.1, 13.1], "log10_prefactor": 17.1}, {"step": "Ti(C6H6)2* → Ti(C6H6)* + C6H6*", "note": "Its top is the highest of several saddles.", "rev-vdW-DF2": [-0.76, 0.58, 6.1, 7.2, 7.9], "r²SCAN+rVV10": [-0.77, 0.6, 6.0, 7.0, 7.8], "optB88-vdW": [-0.79, 0.55, 6.5, 7.5, 8.1], "RPBE": [-0.53, 1.05, 1.2, 3.1, 4.4], "bonds_at_the_saddle": "Ti–C 2.35 Å", "log10_prefactor": 12.3}], "SiH3Cl*": [{"step": "SiH3Cl* → SiH2Cl* + H*", "values": "as above"}, {"step": "SiH3Cl* → SiH3* + Cl*", "rev-vdW-DF2": [-0.21, 0.05, 12.3, 12.4, 12.5], "r²SCAN+rVV10": [-0.24, 0.06, 12.2, 12.3, 12.4], "optB88-vdW": [-0.27, 0.04, 12.4, 12.5, 12.5], "RPBE": [-0.29, 0.07, 12.1, 12.2, 12.3], "bonds_at_the_saddle": "Si–Cl 2.67 Å", "log10_prefactor": 12.8}, {"step": "SiH3Cl* → SiH3Cl(g)", "rev-vdW-DF2": [1.45, 1.45, 2.0, 4.6, 6.4], "r²SCAN+rVV10": [1.47, 1.47, 1.8, 4.4, 6.2], "optB88-vdW": [1.34, 1.34, 3.1, 5.5, 7.2], "RPBE": [0.52, 0.52, 11.9, 12.8, 13.1], "log10_prefactor": 17.3}], "C6H6*": [{"step": "C6H6* → C6H6(g)", "values": "as above"}, {"step": "C6H6* → cyclo[CCHCHCHCHCH]* + H*", "rev-vdW-DF2": [0.13, 1.19, 1.9, 3.8, 5.2], "r²SCAN+rVV10": [0.13, 1.24, 1.4, 3.4, 4.8], "optB88-vdW": [0.23, 1.24, 1.4, 3.4, 4.8], "RPBE": [0.58, 1.13, 2.6, 4.4, 5.7], "bonds_at_the_saddle": "C–H 1.72 Å", "log10_prefactor": 14.3}]}, "the_precursor_alone": {"about": "One dose and purge of the precursor on the clean face at 400 °C, in rev-vdW-DF2's simulation.", "gases_given_off_less_taken_up_per_nm2": {"H2(g)": 3.9, "Ti(C6H6)2(g)": -1.7, "C2H2(g)": 0.026, "C6H6(g)": 0.025}, "left_on_each_nm2": {"Ti(cyclo[CCHCHCHCHCH])*": 1.7, "CCHCHCHCC*": 1.3, "CCC*": 0.71, "Si*": 0.31}, "one_of_its_routes": "Ti(C6H6)2(g) → Ti(cyclo[CCHCHCHCHCH])* + CCHCHCHCC* + 2 H2(g)", "steps": [{"step": "Ti(C6H6)2(g) → Ti(C6H6)2*", "values": "as above"}, {"step": "Ti(C6H6)2* → Ti(cyclo[CCHCHCHCHCH])(C6H6)* + H*", "values": "as above"}, {"step": "Ti(cyclo[CCHCHCHCHCH])(C6H6)* → Ti(C6H6)* + cyclo[CCHCHCHCHCH]*", "values": "as above"}, {"step": "Ti(C6H6)* → Ti(cyclo[CCHCHCHCHCH])* + H*", "values": "as above"}, {"step": "cyclo[CCHCHCHCHCH]* → cyclo[CCCHCHCHCH]* + H*", "values": "as above"}, {"step": "cyclo[CCCHCHCHCH]* → CCHCHCHCHC*", "values": "as above"}, {"step": "CCHCHCHCHC* → CCHCHCHCC* + H*", "values": "as above"}, {"step": "2 H* → H2*", "times": "2", "values": "as above"}, {"step": "H2* → H2(g)", "times": "2", "values": "as above"}]}, "by_thermodynamics": {"about": "Each reactant's most favourable overall reaction by itself or with the film, whatever its rate, among the calculated solids and this network's gases, by rev-vdW-DF2's free energy at 300 °C.", "Ti(C6H6)2": {"reaction": "22 TiSi(s) + Ti(C6H6)2(g) → 11 TiSi2(s) + 12 TiC(s) + 6 H2(g)", "electronic energy, and free energy at 200, 300 and 400 °C with each gas at 1 bar, in eV": {"rev-vdW-DF2": [-7.41, -11.7, -12.28, -12.86], "r²SCAN+rVV10": [-7.01, -11.31, -11.89, -12.47], "optB88-vdW": [-7.1, -11.39, -11.97, -12.55], "RPBE": [-2.75, -7.04, -7.62, -8.2]}, "agreement": "The functionals agree on the sign at 300 °C, where they differ by up to 4.66 eV, or 43% of its mean size."}, "SiH3Cl": {"reaction": "3/2 TiSi(s) + SiH3Cl(g) → 5/4 TiSi2(s) + 1/4 TiCl4(g) + 3/2 H2(g)", "electronic energy, and free energy at 200, 300 and 400 °C with each gas at 1 bar, in eV": {"rev-vdW-DF2": [-0.41, -0.79, -0.86, -0.93], "r²SCAN+rVV10": [-0.27, -0.65, -0.72, -0.79], "optB88-vdW": [-0.21, -0.6, -0.66, -0.74], "RPBE": [-0.21, -0.59, -0.66, -0.74]}, "agreement": "The functionals agree on the sign at 300 °C, where they differ by up to 0.20 eV, or 28% of its mean size."}}, "decomposition_in_the_gas": {"method": "Single points in Gaussian bases in our DFT code, on PBE0-D3(BJ) structures, for the single steps that a search with the learned potential OrbMol-v2 found likeliest. Saddles have transition-state theory's rates, and bonds that break without one a ceiling, from rejoining at every collision. The rates are for 10 Pa of the vapour in 100 Pa of N2, and are forward ones alone, so less is lost where the products rejoin. Surfaces, chains and routes of several steps aren't counted, and can be far faster. Against 5 measured rates of silanes' and aluminium alkyls' eliminations at high pressure, the rates were off by a mean factor of 18.1 in ωB97M-V, 19.8 in PBE0-D3(BJ) and 86.0 in r²SCAN-D4. As free-energy barriers, in ωB97M-V, 8 differences between them of over 0.2 eV (0.68 on average) were 29% off, and 100% had the right sign. So ωB97M-V missed our pass mark (tenfold, with differences under 50% off and 85% right in sign). No transition metal's rate was checked, nor the slowing at low pressure. These rates aren't in the simulation.", "Ti(C6H6)2": {"fastest_at_400_°C": "Ti(C6H6)2 → Ti(C6H6) + C6H6", "doubts": ["Some of these results are doubtful; see the notes after them."], "log10 of a ceiling on the calculated channels' forward rate per second at 200, 300 and 400 °C": {"ωB97M-V": [-10.7, -5.3, -1.5], "PBE0-D3(BJ)": [-13.1, -7.3, -3.2], "r²SCAN-D4": [-14.2, -8.2, -4.0], "ωB97M(2)": [-18.5, -11.7, -7.0], "CCSD(T)": [-18.9, -12.1, -7.3]}, "notes_on_the_results": {"doubts": ["The fastest channel, Ti(C6H6)2 → Ti(C6H6) + C6H6, needs a change of spin, so its real rate may be lower by many powers of ten.", "ωB97M-V's energy of Ti(C6H6)2 → Ti(C6H6) + C6H6 is 75 kJ/mol below CCSD(T)'s 360 (both electronic), so the main value is unsure.", "The energy of Ti(C6H6)2 → Ti(C6H6) + C6H6 by ωB97M(2) lies 39 kJ/mol outside the other functionals' 286 to 318 (all electronic). Either side may be wrong."]}}, "SiH3Cl": {"fastest_at_400_°C": "SiH3Cl → SiHCl + H2", "log10 of the calculated channels' forward rate per second at 200, 300 and 400 °C": {"ωB97M-V": [-16.1, -11.2, -7.7], "PBE0-D3(BJ)": [-14.9, -10.2, -6.9], "r²SCAN-D4": [-14.4, -9.8, -6.6], "ωB97M(2)": [-17.2, -12.1, -8.5], "CCSD(T)": [-16.5, -11.5, -8.0]}}}}, "simulated_growth": {"about": "Simulated every 25 °C. Growth is the metal's atoms a nm² in the last cycle, and counts from 0.15. It's unlimited, as in chemical vapour deposition, if it's over 30 or if a dose of the precursor by itself still deposits over a quarter as much after 200 to 1,900 s of it, on the shared steps, which lack any traps or routes that this cycle's add. That deposit may then still be changing, by tenfold or more. What one reactant deposits otherwise is named at about that share, and etching is a net loss of the metal. Such rates assume an endless supply of gas. Self-limited growth needn't be saturated, since the cycle may clear the residues that stop a reactant by itself. A window is where growth is self-limited, the metal's share of the deposit is within 9 at.% of the film's, the precursor doesn't go on depositing with its residues, and no foreign solid is named. One is named only if it's favoured at the end of every dose (in unlimited growth, of the precursor's), among the elements and the incomplete set of compounds, nearly all binary, that were calculated. The face also has to hold over one atom a nm² of each of its foreign elements, even if only in whole ligands, so a solid may be favoured within a window too. Of several, the one that gains most for each of its atoms is named, though another may be more stable. All four functionals put every checked deposition from a halide, a carbonyl or RuO4 too far uphill, by about half of its enthalpy's mean size, so a lack of growth, or etching, may be false even where they agree.", "doubt": "The precursor's carbon has no sink in the model's main runs, so any that stays shuts the face, and limits the growth by assumption. A lack of deposition by the precursor alone, or a window's upper end, is therefore no sign that it's stable. In the other limit, if its carbon can also become graphite with no barrier, which may be too easy, the precursor alone first goes on depositing at 425 °C in rev-vdW-DF2. Only bare C atoms and chains become graphite, so any other fragments can jam the face, and delay that by over 100 K.", "rev-vdW-DF2": {"outcomes": {"50 to 650 °C": "no growth of TiSi, with solid SiC favoured"}, "°C": [100, 150, 200, 250, 300, 350, 400], "Ti in a cycle": [0, 0, 0, 0, 0, 0, 0], "Si in a cycle": [0, 0, 0, 0, 0, 0.0058, 0], "Ti from the precursor alone, with no sink for its carbon": [0, 0, 0, 0, 0, 0, 0.015], "Ti from the precursor alone, if its residues can form solids, and its carbon graphite, with no barrier": [0, 0, 0, 0, 0, 0, 0.042], "still_changing_in_the_last_cycle": "375 to 400 °C", "C left in broken ligands by its first dose": [21, 21, 21, 21, 21, 21, 20], "at_400_°C_where_the_cycles_give_no_growth": {"left_on_each_nm2": {"Si*": 16, "CCC*": 4.2, "CCHCHCHCC*": 0.87}}}, "r²SCAN+rVV10": {"outcomes": {"50 to 650 °C": "no growth of TiSi, with solid SiC favoured"}, "°C": [100, 150, 200, 250, 300, 350, 400], "Ti in a cycle": [0, 0, 0, 0, 0, 0, 0], "Si in a cycle": [0, 0, 0, 0, 0, 0.0079, 0], "Ti from the precursor alone, with no sink for its carbon": [0, 0, 0, 0, 0, 0, 0.018], "Ti from the precursor alone, if its residues can form solids, and its carbon graphite, with no barrier": [0, 0, 0, 0, 0, 0, 0.06], "still_changing_in_the_last_cycle": "375 °C", "C left in broken ligands by its first dose": [16, 21, 21, 21, 21, 21, 20], "at_400_°C_where_the_cycles_give_no_growth": {"left_on_each_nm2": {"Si*": 16, "CCC*": 3.8, "CCHCHCHCC*": 1.2}}}, "optB88-vdW": {"outcomes": {"50 to 650 °C": "no growth of TiSi, with solid SiC favoured"}, "°C": [100, 150, 200, 250, 300, 350, 400], "Ti in a cycle": [0, 0, 0, 0, 0, 0, 0], "Si in a cycle": [0, 0, 0, 0, 0.0071, 0, 0], "Ti from the precursor alone, with no sink for its carbon": [0, 0, 0, 0, 0, 0.02, 0], "Ti from the precursor alone, if its residues can form solids, and its carbon graphite, with no barrier": [0, 0, 0, 0, 0, 0.062, 0.97], "still_changing_in_the_last_cycle": "325 °C", "C left in broken ligands by its first dose": [20, 21, 21, 21, 20, 20, 20], "at_400_°C_where_the_cycles_give_no_growth": {"left_on_each_nm2": {"Si*": 16, "CCC*": 5.1, "CCHCHCHCC*": 0.24}}}, "RPBE": {"outcomes": {"50 to 650 °C": "no growth of TiSi"}, "°C": [100, 150, 200, 250, 300, 350, 400], "Ti in a cycle": [0, 0, 0, 0, 0, 0, 0], "Si in a cycle": [0, 0, 0, 0, 0, 0, 0], "Ti from the precursor alone, with no sink for its carbon": [0, 0, 0, 0, 0, 0, 0], "Ti from the precursor alone, if its residues can form solids, and its carbon graphite, with no barrier": [0, 0, 0, 0, 0, 0, 0], "C left in broken ligands by its first dose": [0, 0, 0, 0, 0, 0, 0], "at_400_°C_where_the_cycles_give_no_growth": {"left_on_each_nm2": {"Si*": 15}, "most_limiting_step": "Ti(C6H6)2* → Ti(C6H6)* + C6H6*, in the dose and purge of Ti(C6H6)2. Its barrier on the bare face is 1.05 eV. Made ten times faster both ways, it raises the growth a few cycles later from 1.2e-08 to 7.6e-08, the most of 32 tried that pile up no residue. Over the last 20 of 200 more cycles the mean growth is 7.9e-08 with that haste, and 1.2e-08 without."}}, "rev-vdW-DF2, if every adsorbate crowds every other": {"50 °C": "no growth of TiSi, with solid SiC favoured", "75 to 250 °C": "no growth of TiSi", "275 to 375 °C": "no growth of TiSi, with solid SiC favoured", "400 to 650 °C": "no growth of TiSi"}, "rev-vdW-DF2, if a metal atom can join or leave the film with one halogen, as at a kink": {"50 to 650 °C": "no growth of TiSi, with solid SiC favoured"}}, "one_simulated_cycle": {"about": "Cycle 100 of rev-vdW-DF2's simulation at 400 °C, on each nm². Only the largest amounts are given.", "doses": [{"dose": "Ti(C6H6)2", "gases_given_off_less_taken_up": {}, "left_after_its_purge": {"Si*": 16, "CCC*": 4.2, "CCHCHCHCC*": 0.87}, "change_in_solids": {}}, {"dose": "SiH3Cl", "gases_given_off_less_taken_up": {"H2(g)": 0.0079}, "left_after_its_purge": {"Si*": 16, "CCC*": 4.2, "CCHCHCHCC*": 0.87}, "change_in_solids": {}}]}, "simulated_window_up_to_400_°C": {"rev-vdW-DF2": "none", "r²SCAN+rVV10": "none", "optB88-vdW": "none", "RPBE": "none", "agreement": "No functional has one.", "rev-vdW-DF2, if every adsorbate crowds every other": "none", "rev-vdW-DF2, if a metal atom can join or leave the film with one halogen, as at a kink": "none"}}